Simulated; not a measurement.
{"formula": "TbRh2B2C", "space_group": "I4/mmm", "property": "surface energy and work function", "of": {"face": "(1 0 1)", "terminations": ["Rh, with B at 0.37 Å beneath it as cut", "Tb, with Rh at 0.89 Å beneath it as cut"]}, "method": {"name": "r²SCAN on a slab", "program": "our DFT code", "known_error": "In our r²SCAN tests, work functions were 0.2 eV too low on average and up to 0.7 (37 faces of 16 crystals), and five elements' mean surface energies within 21% of measurement; compounds' are untested."}, "notes": ["The surface stress is rough: in our test on one face of a metal, it went from 0.8 to 1.9 N/m with the mesh and the thickness.", "The cut breaks 19.3 Tb–Rh (3.20 Å), 9.6 Rh–B (2.18 Å), 9.6 Rh–Rh (2.67 Å), 9.6 Tb–C (2.67 Å) and 4.8 Tb–Tb (3.78 Å) bonds per nm², besides 24.1 Tb–B (3.06 to 3.66 Å) contacts, for the two new faces together.", "The slab's two sides differ, so its energy and stress are their means, and any pair of numbers is in the order of the terminations.", "The slab is bare and stoichiometric. A learned potential (PET-OMat) chose its cut and starting positions, from which r²SCAN relaxed it, with its middle held. A reconstruction may have been missed, and no other thickness was tried.", "The remaining notes are on the crystal's structure and ground state.", "Tb is calculated as trivalent, with its 4f electrons held in the core, so their moment and levels are left out. Its PAW file is pslibrary's, regenerated with an added f projector that was set by agreement with VASP."], "values": {"mean_surface_energy_J_per_m2": 2.2, "work_function_eV": [4.43, 3.18], "mean_tensile_surface_stress_averaged_over_directions_N_per_m": 2.0, "outer_atoms_move_out_from_slab_middle_A": [{"Rh": -0.17}, {"Tb": -0.4}]}, "structure": {"cell": {"a": 3.776, "c": 10.315}, "sites": [["Tb", "2a", 0, 0, 0], ["Rh", "4d", 0, 0.5, 0.25], ["B", "4e", 0, 0, 0.3553], ["C", "2b", 0, 0, 0.5]], "relaxed_in": "r²SCAN", "starting_structure": "a calculated one from the Materials Project", "slab": {"atoms": 24, "thickness_A": 14.2, "surface_cell": {"a": 3.78, "b": 5.81, "gamma": 109.0}}}, "ground_state": {"method": "r²SCAN", "program": "our DFT code", "energy_above_hull_meV_per_atom": 0, "magnetic_order_without_4f_moments": "none"}, "notes_on_the_results": {"notes": ["Another cut of this face gives 2.06 J/m²."]}, "run_times": {"this_property": ["The learned potential PET-OMat, first guess at the structure, which DFT may not use (6 atoms): 9 s on 4 vCPUs (Intel Xeon).", "The learned potential PET-OMat, screening and relaxations of candidate slabs, 3 runs (at most 112 atoms): from 45 s (1 face) to 3.4 min (12 faces) on 16 vCPUs, summing to 5.2 min.", "Our DFT code, r²SCAN relaxation in a fixed cell, 4 runs (cell with vacuum): from 17 s (18 atoms, 100 k-points, 5 steps) to 93 s (48 atoms, 35 k-points, 6 steps) on 16 vCPUs, summing to 3.6 min.", "Our DFT code, r²SCAN single point, 5 runs: from 30 s (18 atoms, 225 k-points, cell with vacuum) to 69 s (48 atoms, 80 k-points, cell with vacuum) on 16 vCPUs, summing to 3.6 min.", "Our DFT code, r²SCAN single point, 3 runs (6 atoms): from 34 s (2,925 k-points) to 78 s (3,080 k-points) on 4 vCPUs, summing to 2.7 min.", "Together these used 3.5 vCPU-hours.", "These runs were for 4 cuts of its faces together."]}}